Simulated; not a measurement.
{"material": "amorphous C₅₄Si₂₂N₁₄O₁₀ at 2.592 g/cm³", "nominal_atomic_percent": {"C": 54.0, "N": 14.0, "O": 10.0, "Si": 22.0}, "how_its_cells_were_made": "Learned potentials (NEPs) cooled 6 melts of about 100 atoms (starting temperature 4600 to 5000 K) at 10 to 160 K/ps, at the stated density. Of several coolings of each, the amorphous one of lowest energy was annealed by the learned potential PET-MAD. The amorphous ones were 4 from NEP89. VASP, in r²SCAN+rVV10 without spin, then relaxed each glass's atoms at 0 K. Springs hindered gas molecules from forming while it was hot, and O from bonding to C or H. The density is an input. So fast a quench leaves far more dangling bonds than a real film has, and the composition may really crystallise or unmix.", "cells": 4, "density": {"method": "It's an input.", "g_per_cm3": 2.59}, "pressure": {"method": "The static pressure at that density, in r²SCAN+rVV10 by our DFT code.", "known_error": "It was within 1.5 GPa of VASP's in 19 films. It depends on the quench, and isn't a prediction of a deposited film's stress.", "gpa": -2.1}, "thermal_conductivity": {"method": "Calculated by the harmonic theory of Allen and Feldman, in r²SCAN+rVV10 without spin, by our plane-wave PAW DFT code. That relaxed each cell's atoms again at its volume, to 0.003 eV/Å, and found its force constants by perturbation theory, at 500 eV and the k-point (¼, ¼, ¼). They were interpolated to 4×4×4 wavevectors. The long-ranged forces of the Born charges are left out in every cell, where the filled and empty levels at that k-point, which may be a defect's, lie within 0.5 eV, and the levels there are smeared by 0.05 eV. A mode's diffusivity sums its couplings to the others by the heat flux, and we gave that sum's delta function a Gaussian's standard deviation of 2.1 to 2.2 meV, which is four spacings of the lower half of the modes. The modes have Bose–Einstein statistics, and the structure is frozen at every temperature. Anharmonicity, the long free paths of sound waves, any electrons' heat and a film's interfaces are left out.", "known_error": "It failed its check, and can read far too low. For 17 films of silicon nitride, silicon and carbon at room temperature, it gave a median 0.7 of the measured value, and 0.4 to 1.0 for eight in ten. It told them apart no better than one constant does. Hydrogenated silicon came out at a third of the measured value, and a bulk diamond-like carbon at under a tenth. Three carbon films read 0.8 to 1.5 at room temperature, and 0.4 to 0.9 at 100 K.", "numerical_tests": "In tests on ten networks' cells, more k-points moved the value at 300 K by 1% or less, and the Born charges' forces by up to 3%. Twice the atoms raised silicon's by 11%. VASP's force constants, with our own sum, agreed within about 1% in one cell.", "cautions": ["Some of these results are doubtful; see the notes after them."], "at_300_k_w_per_m_k": 1.27, "its_standard_error_over_the_cells": 0.02, "by_cell_at_300_k_w_per_m_k": {"1": 1.33, "2": 1.27, "3": 1.22, "4": 1.25}, "thermal_diffusivity_at_300_k_mm2_per_s": 0.662, "by_temperature_w_per_m_k": {"100 K": 0.422, "150 K": 0.706, "200 K": 0.942, "250 K": 1.13, "300 K": 1.27, "400 K": 1.47, "500 K": 1.59, "600 K": 1.67}, "notes_on_the_results": {"cautions": ["In every cell, halving or doubling the Gaussian changes the value at 100 K by 10 to 17%."]}}, "minimum_thermal_conductivity": {"method": "Cahill and Pohl's formula, for comparison, with the speeds of sound from Voigt's averages of VASP's r²SCAN+rVV10 elastic constants. For those a learned potential proposed how the ions follow a strain.", "known_error": "For 17 films, the value at 300 K was a median 0.75 of the measured one, and 0.55 to 1.5 for eight in ten. It told them apart no better than one constant does.", "longitudinal_and_transverse_speeds_km_per_s": [10.2, 5.94], "at_300_k_w_per_m_k": 1.6, "at_high_temperature_w_per_m_k": 2.6}, "thermodynamics": {"method": "Our harmonic sums over the same r²SCAN+rVV10 modes of our DFT code, at constant volume.", "known_error": "They weren't checked against measurements. They leave out anharmonicity, expansion, the glass transition and the configurational entropy.", "heat_capacity_j_per_g_k": {"100 K": 0.168, "150 K": 0.323, "200 K": 0.476, "250 K": 0.616, "300 K": 0.74, "400 K": 0.94, "500 K": 1.08, "600 K": 1.19}, "vibrational_entropy_at_300_k_j_per_k_and_mole_of_atoms": 8.66, "zero_point_energy_mev_per_atom": 131.0}, "vibrations": {"method": "Our sums over the same harmonic r²SCAN+rVV10 modes and Allen–Feldman diffusivities of our DFT code, with the cells pooled. A participation ratio is 1 where all atoms share a mode's energy equally.", "known_error": "They weren't checked against measurements. In four cells of various glasses, VASP's wavenumbers agreed within about 5 cm⁻¹ (root mean square). So small a cell describes the lowest band poorly, and overstates a localised mode's participation ratio.", "columns": ["per cent of the modes", "their mean diffusivity in mm²/s", "per cent of the conductivity at 300 K", "their mean participation ratio at Γ"], "by_wavenumber_per_cm": {"0 to 100": [0.9, 2.441, 6.5, 0.09], "100 to 200": [5.9, 0.971, 17.3, 0.33], "200 to 300": [9.0, 0.837, 21.0, 0.42], "300 to 400": [10.7, 0.721, 19.3, 0.43], "400 to 500": [10.0, 0.63, 13.6, 0.45], "500 to 600": [8.2, 0.576, 8.6, 0.46], "600 to 700": [8.6, 0.473, 6.0, 0.41], "700 to 800": [9.3, 0.338, 3.7, 0.34], "800 to 900": [7.3, 0.276, 1.9, 0.25], "900 to 1000": [7.0, 0.217, 1.1, 0.19], "1000 to 1100": [5.3, 0.194, 0.5, 0.2], "1100 to 1200": [4.1, 0.163, 0.3, 0.17], "1200 to 1300": [4.0, 0.107, 0.1, 0.16], "1300 to 1400": [4.1, 0.085, 0.1, 0.14], "1400 to 1500": [3.4, 0.062, 0.0, 0.1], "1500 to 1600": [1.7, 0.017, 0.0, 0.06], "1600 to 1700": [0.3, 0.0, 0.0, 0.03], "1700 to 1800": [0.2, 0.0, 0.0, 0.02]}}, "notes_on_the_results": {"remarks": ["2 of the 6 melts ended with crystallites or stacked layers, and are left out."]}, "run_times": ["r²SCAN+rVV10 relaxation, perturbation theory and Allen–Feldman sums in our DFT code, 4 runs (100 atoms): 411 to 452 s each on 16 vCPUs (AMD EPYC)."]}